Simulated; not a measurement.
{"formula": "Rb2Zn(SeO4)2·6H2O", "space_group": "P2_1/c", "property": "band gap", "method": {"name": "HSE06, without phonons or spin–orbit coupling, but for the values that name the coupling", "program": "dft"}, "notes": ["Coordinates of k are in the reciprocal axes of the conventional cell."], "values": {"band_gap_eV": 6.04, "gap_type": "indirect", "valence_top_at": "zone-boundary point k = (0.5, 0, 0)", "conduction_bottom_at": "Γ", "least_direct_gap_eV": 6.08, "least_direct_gap_at": "Γ", "band_gap_with_spin_orbit_eV": 6.04}, "structure": {"cell": {"a": 6.368, "b": 12.566, "c": 9.297, "beta": 105.01}, "sites": [["Rb", "4e", 0.344, 0.1554, 0.6349], ["Zn", "2a", 0, 0, 0], ["H", "4e", -0.0026, 0.184, 0.8531], ["H", "4e", 0.0721, 0.5949, 0.7684], ["H", "4e", 0.0948, 0.1257, 0.2424], ["H", "4e", 0.3151, 0.0895, 0.2075], ["H", "4e", 0.334, 0.5561, 0.4029], ["H", "4e", 0.3231, 0.6385, 0.5266], ["Se", "4e", 0.2691, 0.6369, 0.0946], ["O", "4e", 0.0264, 0.1099, 0.8303], ["O", "4e", 0.0368, 0.6793, 0.1227], ["O", "4e", 0.1646, 0.112, 0.1619], ["O", "4e", 0.2268, 0.565, 0.9423], ["O", "4e", 0.2926, 0.5636, 0.4972], ["O", "4e", 0.4008, 0.5626, 0.2357], ["O", "4e", 0.4243, 0.7399, 0.0831]], "relaxed_in": "r²SCAN", "starting_structure": "a measured one from the Crystallography Open Database"}, "ground_state": {"method": "r²SCAN", "program": "dft", "energy_above_hull_meV_per_atom": 0, "band_gap_eV": 4.6, "magnetic_order": "none"}, "notes_on_the_results": {"notes": ["Spin–orbit coupling doesn't change the gap in r²SCAN on this structure, and so is taken not to change HSE06's."], "on_the_method": {"known_error": "In our tests on 19 crystals other than halides to which it gave over 6 eV, HSE06 missed the measured gap, mostly an edge of absorption, by 0.65 eV on average, and was usually too narrow."}}, "run_times": {"this_property": ["HSE06 single point with band energies (62 atoms, 12 k-points, bands at 6 k-points): 36 s on 32 vCPUs (AMD EPYC).", "r²SCAN+SOC single point with band energies (62 atoms, 12 k-points, with a search for the band edges over many further k-points): 41 s on 16 vCPUs (AMD EPYC).", "Together these used 30 vCPU-minutes.", "Of these, the runs added for a study of the band edges with spin–orbit coupling (methods run: r²SCAN+SOC) used 11 vCPU-minutes.", "A calculation may also rest on runs that weren't added for it."]}}